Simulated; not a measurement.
{"formula": "Tl3(CO3)F", "space_group": "P6_3/m", "property": "dielectric response", "method": {"name": "r²SCAN perturbation theory, at 0 K", "program": "dft", "known_error": "In our tests against measurements, in r²SCAN, electronic permittivities of main-group and closed-shell compounds were typically 4% too high (65 crystals)."}, "notes": ["The indices and the reflectance, at normal incidence, hold well below the gap and above the vibrations, and the polarisability is by Clausius and Mossotti's relation. A single permittivity is a mean over directions, and the single index and the reflectance follow from the mean electronic permittivity. The principal indices are listed lowest first, and the birefringence is their spread.", "Tensors have x along a and y in the plane of a and b, and a Born tensor is that of the atom at its site's listed position, with a row for each direction of the field.", "The listed frequencies are harmonic, at Γ and transverse, with each degenerate set given once, and a negative one is imaginary. Stability away from Γ wasn't calculated.", "The values leave out spin–orbit coupling.", "The remaining notes are on the crystal's structure and ground state.", "The gap in r²SCAN is typically 20 to 30% too narrow, by our tests.", "With spin–orbit coupling a gap in r²SCAN is usually too narrow, so it needn't be nearer the real one than the gap without."], "structure": {"cell": {"a": 7.516, "c": 6.011}, "sites": [["Tl", "6h", 0.3367, 0.0848, 0.25], ["C", "2c", "1/3", "2/3", 0.25], ["O", "6h", 0.1732, 0.6879, 0.25], ["F", "2b", 0, 0, 0]], "relaxed_in": "r²SCAN", "starting_structure": "a calculated one from the Materials Project"}, "values": {"static_permittivity": null, "electronic_permittivity": 4.21, "ionic_permittivity": null, "refractive_index": 2.05, "principal_refractive_indices": [1.918, 2.116, 2.116], "birefringence": 0.198, "reflectance_below_the_gap": 0.119, "electronic_polarisability_Å3_per_formula_unit": 18.1, "static_permittivity_tensor": null, "electronic_permittivity_tensor": [[4.48, 0, 0], [0, 4.48, 0], [0, 0, 3.68]], "born_charges_e": [{"site": "Tl", "mean": 1.88, "tensor": [[2.0, -0.24, 0], [-0.28, 2.09, 0], [0, 0, 1.56]]}, {"site": "C", "mean": 2.17, "tensor": [[3.32, 0.51, 0], [-0.51, 3.32, 0], [0, 0, -0.12]]}, {"site": "O", "mean": -1.98, "tensor": [[-2.82, 0.18, 0], [0.52, -2.16, 0], [0, 0, -0.96]]}, {"site": "F", "mean": -1.88, "tensor": [[-1.99, -0.04, 0], [0.04, -1.99, 0], [0, 0, -1.67]]}], "infrared_active_frequencies_cm-1": [47, 67, 114, 119, 159, 686, 841, 1378], "permittivity_that_each_adds": null, "other_optical_frequencies_cm-1": [-51, -36, 24, 30, 45, 48, 51, 52, 52, 65, 67, 81, 122, 123, 175, 184, 219, 685, 841, 1057, 1057, 1377], "highest_polar_longitudinal_frequency_cm-1": 1426}, "ground_state": {"method": "r²SCAN", "program": "dft", "energy_above_hull_meV_per_atom": 6, "magnetic_order": "none"}, "notes_on_the_results": {"notes": ["The static permittivity is too unsure to count as a result. A vibration at Γ is imaginary, at 51i cm⁻¹, so in r²SCAN the crystal would distort, unless zero-point motion or heat holds it. The ions' response holds only at a minimum. As calculated, the static permittivity would be 21.5 in the plane of a and b and 25.1 along c, with a mean of 22.7.", "The lowest optical vibration's kinetic energy is 81% O and 12% F, and the highest one's 74% C and 26% O.", "The structure's symmetry forbids piezoelectricity.", "The remaining notes are on the crystal's structure and ground state.", "The crystal's relaxation began in space group P2_1/m with 16 atoms in the primitive cell, and ended within 0.03 Å of the higher symmetry of space group P6_3/m."]}, "run_times": {"this_property": ["r²SCAN DFPT Γ-point phonons, permittivity and Born charges with their ground state (16 atoms, 36 k-points, further k-points of its own for the field's response): 56 s on 16 vCPUs (AMD EPYC)."]}}